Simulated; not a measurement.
{"formula": "TlPbYBr6", "space_group": "P-31c", "property": "refractive index and optical absorption", "method": {"name": "r²SCAN+rVV10 by independent particles, moved to HSE06's gap, without excitons, local fields, phonons or spin–orbit coupling", "program": "dft", "known_error": "In our tests on 54 crystals with direct gaps over 1.2 eV, it missed the refractive index measured below the gap by 3% on average, while Abbe numbers were about a quarter too high, and absorption near the edge was often only half the measured."}, "notes": ["If p, d or f levels of Tl and Pb form a band edge, spin–orbit coupling mixes them, which can shrink the spread between polarisations.", "The onsets share the error of HSE06's gap. In our tests on ten halides of Tl or Pb, HSE06 without spin–orbit coupling missed the measured gap by 0.3 eV on average, either way.", "In our tests on five halides of Tl or Pb, HSE06's gap with the coupling was 0.4 to 1.0 eV narrower than the measured one.", "The remaining notes are on the crystal's structure and ground state.", "The gap of a halide in r²SCAN+rVV10 is typically 25 to 35% too narrow, by our tests.", "With spin–orbit coupling a gap in r²SCAN+rVV10 is usually too narrow, so it needn't be nearer the real one than the gap without."], "caution": "Some of these results are doubtful; see the notes after them.", "structure": {"cell": {"a": 7.558, "c": 13.438}, "sites": [["Tl", "2b", 0, 0, 0], ["Pb", "2c", "1/3", "2/3", 0.25], ["Y", "2d", "2/3", "1/3", 0.25], ["Br", "12i", 0.022, 0.3781, 0.6283]], "relaxed_in": "r²SCAN+rVV10", "starting_structure": "a calculated one from the Alexandria database"}, "values": {"refractive_index_at_long_wavelengths": 2.0, "electronic_permittivity": 3.99, "refractive_index_at_589_nm": 2.07, "refractive_index_at_589_nm_by_polarisation": {"across c": 2.09, "along c": 2.04}, "birefringence_at_long_wavelengths": 0.048, "birefringence_at_589_nm": 0.056, "abbe_number": 18, "onset_of_direct_absorption_at_1_per_μm_eV": 4.4, "onset_above_band_gap_eV": 0.08, "onset_of_direct_absorption_at_10_per_μm_eV": 4.71, "direct_absorption_at_589_nm_per_μm": 0, "efficiency_of_an_ideal_solar_cell_0.5_μm_thick_by_direct_absorption_percent": 0.0}, "ground_state": {"method": "r²SCAN+rVV10", "program": "dft", "energy_above_hull_meV_per_atom": 37, "magnetic_order": "none"}, "notes_on_the_results": {"notes": ["Every transition is moved up by 0.45 eV, which makes the least direct gap 4.32 eV, as in HSE06. That is also its band gap.", "The transition across r²SCAN+rVV10's least direct gap, at Γ, is allowed: its Kane energy 2|p|²/m is 1.42 eV, as a mean over polarisations (0.00 across c and 4.3 along c).", "Some polarisation reaches 1 per μm at 4.33 eV, and at 4.53 eV all of them do, a spread of 0.20 eV. By axis, it is first reached at 4.53 eV across c and 4.33 eV along c.", "Up to 11 eV, the mean ε₂, smoothed by 0.1 eV, has peaks of 7.9 at 5.1 eV and 7.0 at 5.9 eV.", "Spin–orbit coupling, which is left out, narrows the least direct gap by 0.75 eV, and may move the onsets by as much."]}, "run_times": {"this_property": ["HSE06 single point with band energies (18 atoms, 12 k-points, bands at 3 k-points): 24 s on 16 vCPUs (AMD EPYC).", "r²SCAN+rVV10 single point with independent-particle optics (18 atoms, 48 k-points, 202 bands, k·p interpolation between the k-points): 93 s on 4 vCPUs (Intel Xeon).", "r²SCAN+rVV10 single point with independent-particle optics (18 atoms, 48 k-points, 1 k-point for the optics, 62 empty bands): 48 s on 4 vCPUs (Intel Xeon).", "Together these used 16 vCPU-minutes."]}}